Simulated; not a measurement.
{"formula": "Tl2CdMnF6", "space_group": "Fm-3m", "property": "band gap and magnetic moments under pressure", "method": {"name": "r²SCAN+U (U = 1.7 eV on Mn), from cells of slightly less and more volume with the shape and atoms relaxed, at 0 K", "program": "dft", "known_error": "In our tests of r²SCAN on nine mostly stiff crystals without moments, the gap's dE/d ln V was on average 1.0 eV from the measured one and its dE/dP 7 meV per GPa, though a soft crystal's error per GPa can be many times that, and those tests say nothing of a magnet's slopes."}, "notes": ["The slopes leave out spin–orbit coupling, which can change them.", "The remaining notes are on the crystal's structure and ground state.", "In our tests on five chlorides and bromides, the gap in r²SCAN with a U was up to 1.5 eV too narrow. We have tested no fluoride, whose gap may be several eV too narrow.", "With spin–orbit coupling a gap in r²SCAN+U is usually too narrow, so it needn't be nearer the real one than the gap without.", "r²SCAN+U can choose the wrong magnetic order, or give one to a crystal that really has none."], "caution": "Some of these results are doubtful; see the notes after them.", "structure": {"cell": {"a": 8.646}, "sites": [["Tl", "8c", 0.25, 0.25, 0.25], ["Cd", "4a", 0, 0, 0], ["Mn", "4b", 0.5, 0.5, 0.5], ["F", "24e", 0.2567, 0, 0]], "relaxed_in": "r²SCAN+U (U = 1.7 eV on Mn)", "starting_structure": "a calculated one from the Alexandria database"}, "values": {"gap_slope_with_pressure_meV_per_GPa": -55.1, "gap_slope_with_log_volume_eV": 3.99, "least_direct_gap_slope_with_log_volume_eV": 3.96, "log_moment_slope_with_log_volume": 0.02, "hydrostatic_bulk_modulus_GPa": 72.3}, "ground_state": {"method": "r²SCAN+U", "program": "dft", "energy_above_hull_meV_per_atom": 0, "band_gap_eV": 2.45, "band_gap_with_spin_orbit_eV": 2.28, "magnetic_order": "antiferromagnetic"}, "notes_on_the_results": {"notes": ["With 2% less and more volume (steps of 0.02 in ln V), and the shape and atoms relaxed, in the same magnetic order, the pressure changes by +1.52 and −1.38 GPa, which is a bulk modulus of 72.3 GPa.", "The r²SCAN+U gap changes by −81 meV when squeezed and by +79 meV when stretched, so dE/d ln V is 3.99 eV and dE/dP is −55.1 meV per GPa.", "The least direct gap changes by −80 meV when squeezed and by +78 meV when stretched, so its dE/d ln V is 3.96 eV and its dE/dP is −54.8 meV per GPa.", "The integral of the spin density's size, which is 0.50 μB per atom, changes by −0.03% when squeezed and by +0.03% when stretched, so d ln m/d ln V is 0.02.", "Its elastic constants didn't settle whether the structure is mechanically stable, and these results are for it with its symmetry kept."]}, "run_times": {"this_property": ["r²SCAN+U relaxation in a fixed cell, 5 runs (20 atoms, 108 k-points, spin-polarised): from 11 s (1 step) to 15 s (3 steps) on 16 vCPUs (Intel Xeon), summing to 64 s.", "r²SCAN+U single point with band energies, 3 runs (20 atoms, 108 k-points, spin-polarised): from 10 s (bands at 15 k-points) to 13 s (bands at 16 k-points) on 16 vCPUs (Intel Xeon), summing to 35 s.", "Together these used 26 vCPU-minutes."]}}